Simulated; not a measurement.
{"formula": "CaIn2Se4", "space_group": "Cccm", "property": "infrared spectrum", "method": {"name": "r²SCAN+rVV10, from the harmonic vibrations at Γ and the Born charges, with the response to a field in r²SCAN", "program": "dft", "known_error": "In our tests of r²SCAN on 200 measured infrared and Raman lines of 41 crystals, half of the frequencies were within 1.6% and nine in ten within 7%, soft ones worst, but no intensity was compared with a measurement."}, "notes": ["By symmetry, the optical modes are 5Ag + 6B1g + 5B2g + 5B3g, seen in Raman spectra alone; 3B1u + 6B2u + 6B3u, seen in infrared spectra alone; and 3Au, seen in neither.", "Only a few kinds of bond are examined in naming a mode's motion, so it may also stretch others.", "The lines are at their harmonic, transverse frequencies. Stability away from Γ wasn't calculated. Intensities are areas, averaged over directions and for a mole of the formula as it's written. A relative one has the largest as 100, and is null where symmetry forbids the line. Brackets give the direction of the field that is absorbed. Only the main shares of the kinetic energy are given.", "The remaining notes are on the crystal's structure and ground state.", "The gap in r²SCAN+rVV10 is typically 20 to 30% too narrow, by our tests."], "caution": "Some of these results are doubtful; see the notes after them.", "values": {"infrared_active_lines": 15, "strongest_line_cm-1": 158, "its_intensity_km_per_mol": 379, "total_intensity_km_per_mol": 1717, "highest_polar_longitudinal_frequency_cm-1": 245, "lines": [{"frequency_cm-1": 37, "symmetry": "B3u (∥ a)", "relative_intensity": 1, "raman_active": false, "kinetic_energy": "Se 54%, In 45%"}, {"frequency_cm-1": 46, "symmetry": "B2u (∥ b)", "relative_intensity": 0, "raman_active": false, "kinetic_energy": "Se 50%, In 50%"}, {"frequency_cm-1": 47, "symmetry": "B3g", "relative_intensity": null, "raman_active": true, "kinetic_energy": "In 55%, Se 43%"}, {"frequency_cm-1": 50, "symmetry": "B2g", "relative_intensity": null, "raman_active": true, "kinetic_energy": "In 52%, Se 43%"}, {"frequency_cm-1": 64, "symmetry": "B1g", "relative_intensity": null, "raman_active": true, "kinetic_energy": "In 77%, Se 23%"}, {"frequency_cm-1": 67, "symmetry": "Au", "relative_intensity": null, "raman_active": false, "kinetic_energy": "In 61%, Se 39%"}, {"frequency_cm-1": 68, "symmetry": "Ag", "relative_intensity": null, "raman_active": true, "kinetic_energy": "In 78%, Se 22%"}, {"frequency_cm-1": 72, "symmetry": "B3g", "relative_intensity": null, "raman_active": true, "kinetic_energy": "Ca 66%, Se 33%"}, {"frequency_cm-1": 83, "symmetry": "B2g", "relative_intensity": null, "raman_active": true, "kinetic_energy": "Se 65%, In 18%, Ca 17%"}, {"frequency_cm-1": 85, "symmetry": "B3u (∥ a)", "relative_intensity": 1, "raman_active": false, "kinetic_energy": "Se 43%, Ca 39%, In 18%"}, {"frequency_cm-1": 91, "symmetry": "B3g", "relative_intensity": null, "raman_active": true, "kinetic_energy": "Se 96%"}, {"frequency_cm-1": 94, "symmetry": "B1u (∥ c)", "relative_intensity": 0, "raman_active": false, "kinetic_energy": "Se 58%, In 24%, Ca 18%"}, {"frequency_cm-1": 95, "symmetry": "B2u (∥ b)", "relative_intensity": 2, "raman_active": false, "kinetic_energy": "Se 57%, In 26%, Ca 17%"}, {"frequency_cm-1": 95, "symmetry": "B2g", "relative_intensity": null, "raman_active": true, "kinetic_energy": "Se 84%, Ca 16%"}, {"frequency_cm-1": 111, "symmetry": "B3g", "relative_intensity": null, "raman_active": true, "kinetic_energy": "Se 67%, Ca 32%"}, {"frequency_cm-1": 113, "symmetry": "Au", "relative_intensity": null, "raman_active": false, "kinetic_energy": "Se 100%"}, {"frequency_cm-1": 114, "symmetry": "B3u (∥ a)", "relative_intensity": 24, "raman_active": false, "kinetic_energy": "Ca 50%, Se 38%"}, {"frequency_cm-1": 116, "symmetry": "B2u (∥ b)", "relative_intensity": 98, "raman_active": false, "kinetic_energy": "Ca 71%, Se 26%"}, {"frequency_cm-1": 122, "symmetry": "B2g", "relative_intensity": null, "raman_active": true, "kinetic_energy": "Ca 61%, Se 39%"}, {"frequency_cm-1": 126, "symmetry": "Ag", "relative_intensity": null, "raman_active": true, "kinetic_energy": "In 57%, Se 43%"}, {"frequency_cm-1": 128, "symmetry": "B1g", "relative_intensity": null, "raman_active": true, "kinetic_energy": "In 51%, Se 49%"}, {"frequency_cm-1": 154, "symmetry": "B3u (∥ a)", "relative_intensity": 1, "raman_active": false, "kinetic_energy": "Se 96%", "motion": "stretches In–Se"}, {"frequency_cm-1": 158, "symmetry": "B1u (∥ c)", "relative_intensity": 100, "raman_active": false, "kinetic_energy": "Ca 74%, Se 25%"}, {"frequency_cm-1": 159, "symmetry": "B2u (∥ b)", "relative_intensity": 0, "raman_active": false, "kinetic_energy": "Se 79%, In 16%", "motion": "stretches In–Se"}, {"frequency_cm-1": 159, "symmetry": "B1g", "relative_intensity": null, "raman_active": true, "kinetic_energy": "Se 43%, Ca 43%", "motion": "stretches In–Se"}, {"frequency_cm-1": 163, "symmetry": "B3u (∥ a)", "relative_intensity": 79, "raman_active": false, "kinetic_energy": "Se 62%, In 36%", "motion": "stretches In–Se"}, {"frequency_cm-1": 166, "symmetry": "Ag", "relative_intensity": null, "raman_active": true, "kinetic_energy": "Se 81%, In 19%", "motion": "stretches In–Se"}, {"frequency_cm-1": 171, "symmetry": "B2u (∥ b)", "relative_intensity": 12, "raman_active": false, "kinetic_energy": "Se 82%, In 18%", "motion": "stretches In–Se"}, {"frequency_cm-1": 173, "symmetry": "B3g", "relative_intensity": null, "raman_active": true, "kinetic_energy": "Se 61%, In 39%", "motion": "stretches In–Se"}, {"frequency_cm-1": 174, "symmetry": "B1g", "relative_intensity": null, "raman_active": true, "kinetic_energy": "Se 58%, Ca 35%", "motion": "stretches In–Se"}, {"frequency_cm-1": 183, "symmetry": "B2g", "relative_intensity": null, "raman_active": true, "kinetic_energy": "Se 70%, In 30%", "motion": "stretches In–Se"}, {"frequency_cm-1": 196, "symmetry": "Ag", "relative_intensity": null, "raman_active": true, "kinetic_energy": "Se 97%", "motion": "stretches In–Se"}, {"frequency_cm-1": 207, "symmetry": "B1g", "relative_intensity": null, "raman_active": true, "kinetic_energy": "Se 76%, Ca 21%", "motion": "stretches In–Se"}, {"frequency_cm-1": 208, "symmetry": "B1u (∥ c)", "relative_intensity": 39, "raman_active": false, "kinetic_energy": "Se 64%, In 35%", "motion": "stretches In–Se"}, {"frequency_cm-1": 218, "symmetry": "B3u (∥ a)", "relative_intensity": 64, "raman_active": false, "kinetic_energy": "Se 52%, In 48%", "motion": "stretches In–Se"}, {"frequency_cm-1": 219, "symmetry": "B2u (∥ b)", "relative_intensity": 30, "raman_active": false, "kinetic_energy": "Se 53%, In 47%", "motion": "stretches In–Se"}, {"frequency_cm-1": 230, "symmetry": "Au", "relative_intensity": null, "raman_active": false, "kinetic_energy": "Se 61%, In 39%", "motion": "stretches In–Se"}, {"frequency_cm-1": 253, "symmetry": "B1g", "relative_intensity": null, "raman_active": true, "kinetic_energy": "Se 51%, In 48%", "motion": "stretches In–Se"}, {"frequency_cm-1": 256, "symmetry": "Ag", "relative_intensity": null, "raman_active": true, "kinetic_energy": "Se 58%, In 42%", "motion": "stretches In–Se"}]}, "structure": {"cell": {"a": 6.756, "b": 10.603, "c": 10.683}, "sites": [["Ca", "4a", 0, 0, 0.25], ["In", "8l", 0.0039, 0.2774, 0], ["Se", "8k", 0.25, 0.25, 0.1859], ["Se", "8l", 0.2147, 0.9333, 0]], "relaxed_in": "r²SCAN+rVV10", "starting_structure": "a calculated one, made by putting other elements into a structure from the Materials Project or the Crystallography Open Database and relaxing it with the learned potential PET-OMat"}, "ground_state": {"method": "r²SCAN+rVV10", "program": "dft", "energy_above_hull_meV_per_atom": 24, "magnetic_order": "none"}, "notes_on_the_results": {"notes": ["The second strongest line, at 116 cm⁻¹, is 98% as strong as the strongest, so a small error could make them change places.", "The Born charges, as means over directions and each element's atoms, are 2.71 for Ca, 2.96 for In and −2.16 for Se. A line's dipole needn't follow from the mean Born charges, since their principal values run from 2.46 to 3.77 for In and from −2.55 to −1.67 for Se."]}, "run_times": {"this_property": ["r²SCAN+rVV10 finite-difference Γ-point phonons with their ground state (14 atoms, 48 k-points): 92 s on 16 vCPUs (AMD EPYC).", "r²SCAN DFPT permittivity and Born charges with their ground state (14 atoms, 48 k-points, further k-points of its own for the field's response): 34 s on 16 vCPUs (AMD EPYC).", "Together these used 34 vCPU-minutes."]}}